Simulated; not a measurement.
{"formula": "Y2MgFe2", "space_group": "Cmmm", "property": "magnetic ordering temperature, exchange couplings and magnons", "method": {"name": "r²SCAN linear response, with a classical Monte Carlo", "program": "The DFT code and UppASD 6.0.2"}, "notes": ["These values belong to the calculated collinear order, which may well not be the real one, and another order would have others.", "The spins are turned slightly, with all the electrons free to relax, and the energy is mapped on E = −Σ J e·e over pairs of unit vectors, so a positive J favours parallel spins.", "The Curie–Weiss temperature is much rougher than an ordering temperature, and can have the wrong sign where couplings compete.", "A coupling's neighbours are the number of such pairs that an atom of its first site has, on average.", "The remaining notes are on the crystal's structure and ground state.", "r²SCAN puts the magnetic metals Cr, Fe and Co too low in energy beside many of their compounds, so one that has been made can seem unstable, most of all where that element is among its competing phases.", "r²SCAN can give a metal moments that are too large, or that the real one lacks, and can choose the wrong order."], "values": {"curie_temperature_K": 962, "mean_field_temperature_K": 1600, "curie_weiss_temperature_K": 1600, "model_keeps_the_order": true, "magnon_bandwidth_meV": 806, "spin_wave_stiffness_meV_Å2": 742, "exchange_stiffness_pJ_per_m": 11, "mean_spins_with_what_they_induce_μB": {"Fe": 2.02}, "chief_couplings": [{"pair": "Fe–Fe", "distance_Å": 2.41, "neighbours": 2, "J_meV": 140.2}, {"pair": "Fe–Fe", "distance_Å": 3.76, "neighbours": 2, "J_meV": 46.3}, {"pair": "Fe–Fe", "distance_Å": 4.07, "neighbours": 2, "J_meV": -3.1}, {"pair": "Fe–Fe", "distance_Å": 4.47, "neighbours": 4, "J_meV": -1.8}, {"pair": "Fe–Fe", "distance_Å": 5.97, "neighbours": 1, "J_meV": 9.7}, {"pair": "Fe–Fe", "distance_Å": 6.24, "neighbours": 2, "J_meV": 9.4}]}, "structure": {"cell": {"a": 4.069, "b": 14.552, "c": 3.759}, "sites": [["Y", "4i", 0, 0.1377, 0], ["Mg", "2c", 0.5, 0, 0.5], ["Fe", "4j", 0, 0.2947, 0.5]], "relaxed_in": "r²SCAN", "starting_structure": "a calculated one from the Alexandria database"}, "ground_state": {"method": "r²SCAN", "program": "dft", "energy_above_hull_meV_per_atom": 108, "magnetic_order": "ferromagnetic"}, "notes_on_the_results": {"notes": ["In this calculation it is a metal. The moment on Y (0.40 μB) counts as induced, and not as a spin. Induced moments are by Hirshfeld's partitioning.", "All of one atom's couplings add up to: Fe +414 meV. The model fades them out between 12 and 24 Å, and each sum is of the faded ones, though the chief couplings are given whole.", "In the model this order is stable against every small turn, so no spiral, canting or other order lies lower.", "The magnons are from linear spin-wave theory without anisotropy. Their stiffness is the geometric mean of three principal values that run from 500 to 1100 meV Å². The higher magnons would be broadened by the electrons' spin flips.", "The response is on a k-mesh of 768 points, with a smearing of 0.1 eV.", "A metal's distant couplings converge slowly. In our test on 142 metals of up to 16 atoms, by the force theorem, a k-mesh 1.5 times as fine, with the couplings faded out by 36 Å, changed the mean-field temperature by a median 1%. It changed those stiffnesses and magnon speeds that we would give as values by a median 3%, and one in ten by over 14%, and it reversed the order's stability against small turns in 9 of the metals."]}, "run_times": {"this_property": ["r²SCAN single point (5 atoms, 128 k-points, spin-polarised, light settings): 11 s on 4 vCPUs (Intel Xeon).", "r²SCAN single point with exchange couplings (5 atoms, 768 k-points, spin-polarised): 16 min on 4 vCPUs (Intel Xeon).", "UppASD, classical Heisenberg Monte Carlo temperature scan with the model's ground state and spin waves (2 spins and 1,044 couplings per cell, supercells of some thousands of spins): 7.5 min on 2 vCPUs (AMD EPYC).", "Together these used 79 vCPU-minutes."]}}